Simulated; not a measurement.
{"formula": "C20H34N6NiO4", "space_group": "P-1", "property": "effective masses", "method": {"name": "r²SCAN+rVV10 without spin–orbit coupling or phonons, as the bare bands' conductivity masses, averaged over each edge's carriers at 300 K", "program": "The DFT code and BoltzTraP2 26.3.1", "known_error": "We have no test on magnets or on bands as narrow as its electrons' and holes', whose masses depend strongly on the functional, and whose real carriers often hop as small polarons."}, "notes": ["A carrier's mass is the harmonic mean over directions.", "The distance to the next band is the least at one k-point, among the states within 0.1 eV of the edge.", "A density-of-states mass is that of one band with both spins which would hold as many carriers.", "The moments are held in their order, which a real crystal may have lost at 300 K. Another order, even of nearly the same energy, can halve or double a heavy mass.", "Values are capped at 50 mₑ. A heavier mass is only rough, and the interpolation's noise can make it far too light.", "Coordinates of k are in the reciprocal axes of the conventional cell.", "The remaining notes are on the crystal's structure and ground state.", "Without a U, the gap in r²SCAN+rVV10 of a compound with moments on an open d shell can be several times too narrow.", "r²SCAN+rVV10 can choose the wrong magnetic order, or give one to a crystal that really has none."], "caution": "Some of these results are doubtful; see the notes after them.", "structure": {"cell": {"a": 7.185, "b": 8.227, "c": 9.701, "alpha": 104.33, "beta": 96.11, "gamma": 106.98}, "sites": [["N", "2i", 0.0878, 0.2729, 0.072], ["N", "2i", 0.0768, 0.726, 0.7201], ["N", "2i", 0.202, 0.0369, 0.865], ["H", "2i", -0.021, 0.3009, 0.0138], ["H", "2i", -0.0078, 0.9286, 0.6731], ["H", "2i", 0.128, 0.4932, 0.2534], ["H", "2i", 0.0964, 0.3919, 0.6149], ["H", "2i", 0.1362, 0.2382, 0.7967], ["H", "2i", 0.2245, 0.3267, 0.2856], ["H", "2i", 0.245, 0.6342, 0.8571], ["H", "2i", 0.2431, 0.534, 0.5302], ["H", "2i", 0.2345, 0.9309, 0.6482], ["H", "2i", 0.3128, 0.4788, 0.0288], ["H", "2i", 0.3235, 0.0164, 0.9122], ["H", "2i", 0.3581, 0.4542, 0.6584], ["H", "2i", 0.3813, 0.7706, 0.7645], ["H", "2i", 0.3927, 0.3224, 0.0944], ["H", "2i", 0.3937, 0.2697, 0.8291], ["H", "2i", 0.3881, 0.218, 0.4093], ["H", "2i", 0.4121, 0.6928, 0.3416], ["Ni", "1a", 0, 0, 0], ["C", "2i", 0.0991, 0.3497, 0.2291], ["C", "2i", 0.1254, 0.9063, 0.7178], ["C", "2i", 0.2351, 0.5012, 0.6322], ["C", "2i", 0.2424, 0.6632, 0.7523], ["C", "2i", 0.2558, 0.2252, 0.8684], ["C", "2i", 0.2728, 0.8937, 0.2064], ["C", "2i", 0.2746, 0.3379, 0.0228], ["C", "2i", 0.3874, 0.9491, 0.3596], ["C", "2i", 0.4368, 0.1227, 0.4496], ["C", "2i", 0.4512, 0.8272, 0.412], ["O", "2i", 0.2309, 0.0152, 0.1637], ["O", "2i", 0.229, 0.7344, 0.1336]], "relaxed_in": "r²SCAN+rVV10", "starting_structure": "a measured one from the Crystallography Open Database"}, "values": {"electron_mass_mₑ": 20, "electron_masses_by_direction_mₑ": {"at 23° from [101]": 11, "at 7° from [10−1]": 23, "at 7° from the normal to the ac plane": "over 50"}, "electron_density_of_states_mass_mₑ": 8.9, "effective_density_of_conduction_states_at_300_K_per_cm3": 6.6e+20, "conduction_bottom_at": "Γ", "distance_to_the_next_conduction_band_of_its_spin_eV": 0.91, "distance_to_the_conduction_bottom_of_the_other_spin_eV": 0.01, "hole_mass_mₑ": "over 50", "hole_masses_by_direction_mₑ": {"at 7° from [110]": 38, "at 11° from [1−1−1]": "over 50", "at 8° from [101]": "over 50"}, "hole_density_of_states_mass_mₑ": 10, "effective_density_of_valence_states_at_300_K_per_cm3": 8.1e+20, "valence_top_at": "zone-boundary point k = (0.5, −0.5, 0)", "distance_to_the_next_valence_band_of_its_spin_eV": 0.95, "distance_to_the_valence_top_of_the_other_spin_eV": 1.02}, "ground_state": {"method": "r²SCAN+rVV10", "program": "dft", "energy_above_hull_meV_per_atom": 131, "magnetic_order": "ferromagnetic", "kind_of_order_is_decided_in_this_method": false}, "notes_on_the_results": {"notes": ["Electrons, whose edge lies at Γ: 11.4 mₑ at 23° from [101], 22.9 at 7° from [10−1] and 57 at 7° from the normal to the ac plane, with a harmonic mean of 20.1. Their density-of-states mass, that of one band with both spins which would hold as many carriers as all their valleys do, is 8.87 mₑ. At the edge's own wavevector, the next band of its spin lies 1.09 eV higher. Among the states within 0.1 eV of the edge, that vertical distance falls to about 0.91 eV. The other spin's edge lies about 0.01 eV higher.", "Holes, whose edge lies at the zone-boundary point k = (0.5, −0.5, 0): 38.0 mₑ at 7° from [110], 130 at 11° from [1−1−1] and 350 at 8° from [101], with a harmonic mean of 82. Their density-of-states mass, that of one band with both spins which would hold as many carriers as all their valleys do, is 10.1 mₑ. At the edge's own wavevector, the next band of its spin lies 1.05 eV lower. Among the states within 0.1 eV of the edge, that vertical distance falls to about 0.95 eV. The other spin's edge lies about 1.02 eV lower.", "The gap of these bands, 1.48 eV, is well under HSE06's, 2.96, but HSE06 can overstate the gaps of such compounds, so either may be the nearer.", "The remaining notes are on the crystal's structure and ground state.", "Its volume ends 7% smaller than in the measured structure from which it began. The calculation leaves out thermal and zero-point expansion.", "The magnetic order is undecided, since the lowest states are too close to rank with confidence. The spins lie 7.2 Å or more apart and hardly couple, so they would be paramagnetic at all but the lowest temperatures."]}, "run_times": {"this_property": ["r²SCAN+rVV10 single point with band energies, 4 runs (65 atoms, 80 k-points, spin-polarised): from 49 s (bands at 61 k-points) to 1.9 min (bands at 320 k-points) on 16 vCPUs (AMD EPYC), summing to 5.8 min.", "BoltzTraP2, band interpolation and Boltzmann transport (65 atoms, 3 bands, 149 irreducible k-points): 3 s on 4 vCPUs (AMD EPYC).", "Together these used 93 vCPU-minutes."]}}